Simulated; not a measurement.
{"reaction": "Se(NEt2)2 → Se(NEt2) + NEt2", "what": "Loss of NEt2 from bis(diethylamido)selenium as a radical, in the gas", "ligands": {"NEt2": "diethylamido"}, "about": "Each species is calculated as one uncharged molecule in vacuum, in its lowest form found, whatever its form in a real solid, liquid or vapour. Molecules are chosen to fill series, and some have never been made.", "series": ["Loss of NEt2 from M(NEt2)2 as a radical, in the gas", "Loss of X from SeX2 as a radical, in the gas", "Loss of NEt2 from Se(NEt2)Z as a radical, in the gas"], "method": {"program": "The DFT code, in Gaussian basis sets, with all electrons and scalar relativity (X2C).", "structures": "Shapes, conformers and spins were searched with the learned potential OrbMol-v2. The lowest few of each spin were then relaxed in PBE0-D3(BJ), which also gave the harmonic vibrations. That used x2c-TZVPPall on C and H, and the energies' basis on other atoms.", "energies": "Single points on those structures, each with a search for lower electronic states, in x2c-TZVPPall (quadruple zeta from K on) with added diffuse functions, and with no counterpoise correction. Open shells are unrestricted, and so is a singlet where that lowers it. Each species has the spin that is lowest in ωB97M-V, which is the main method. ωB97M(2) is a double hybrid.", "CCSD(T)": "On restricted Hartree–Fock orbitals, in x2c-TZVPPall, plus MP2's change on going to x2c-QZVPPall with added diffuse functions. Hf to Hg instead have cc-pwCVTZ-PP and cc-pwCVQZ-PP, with core potentials. The valence is correlated, with any shells just under it, and the rest is frozen. It isn't extrapolated to a complete basis.", "thermal_terms": "An ideal gas at 1 bar, of rigid rotors with PBE0-D3(BJ)'s unscaled harmonic vibrations. The entropy of modes under about 100 cm⁻¹ is damped by Grimme's formula. Only one conformer counts, so entropies and free energies of floppy molecules are rough. All the methods share these terms, and the spin–orbit shift.", "charges_and_bond_orders": "Intrinsic charges and spin populations come from the DFT code's own form of intrinsic atomic orbitals, and bond orders are Wiberg–Mayer indices in similar orbitals.", "spin_orbit_coupling": "Only degenerate radicals' first-order lowering is counted, from their PBE0 orbitals, or for a free atom from the DFT code's built-in PBE atom."}, "check_against_measurements": "This reaction counts as unchecked, as the check had too few cases like it. On 36 measured main-group bond enthalpies (nearly all to H, halogens or alkyls, and none of them to Ga or In), ωB97M-V is off by a mean of 10 kJ/mol (3.1%), and passes the marks that were set beforehand.", "check_of_the_search": "Of 139 random reactions that were searched again, with 2.5 times the effort and other random starts, 0 of 263 species and 2 of 32 saddles came out over 4 kJ/mol lower. The largest fall in a barrier was 41 kJ/mol (13%). The reaction enthalpies moved by a mean of 0.1 kJ/mol (0.04%). That leaves out 1 whose repeat hadn't ended.", "products_less_reactants": {"enthalpy_at_298_K_kJ_per_mol": {"ωB97M-V": 169.8, "PBE0-D3(BJ)": 159.8, "r²SCAN-D4": 144.5, "ωB97M(2)": 179.9, "CCSD(T)": 179.7}, "agreement": "The 5 values agree on its sign. They span 35 kJ/mol, or 21% of ωB97M-V's.", "its_parts_kJ_per_mol": {"ωB97M-V electronic energy": 180.9, "spin–orbit shift": 0.0, "PBE0-D3(BJ) zero-point energy": -13.5, "heating to 298 K": 2.4}, "PBE0-D3(BJ)_entropy_at_298_K_J_per_mol_K": 207, "ωB97M-V_Gibbs_energy_at_1_bar_kJ_per_mol": {"298 K": 108, "500 K": 66, "700 K": 25}, "D3(BJ)_dispersion's_part_of_PBE0's_value_kJ_per_mol": 25.1}, "the_broken_bond_in_PBE0-D3(BJ)": {"ligand": "NEt2", "distances_Å": {"Se–N": 1.853}, "bond_order": 0.9, "relaxed_force_constant_N_per_m": 245, "ligand's_intrinsic_charge_e": -0.22, "ligand's_Bader_charge_e": -0.35, "electronic_energy_to_part_the_unrelaxed_fragments_kJ_per_mol": 203, "their_relaxation_afterwards_kJ_per_mol": {"the rest": -18, "the ligand": -14}}, "ceilings_on_the_rate": {"method": "A rough ceiling, as no path was searched: the equilibrium constant, times the rate at which the two products would rejoin if every collision of hard spheres 5 Å across did so, and at most kT/h. A barrier to rejoining, a change of spin or the need to line up makes the real rate lower, perhaps by powers of ten. It's the forward rate alone, in the high-pressure limit, so a small molecule at a reactor's pressure can be far slower, and a surface far faster. The rates aren't checked against measurements, and an error of 10 kJ/mol changes one 8-fold at 300 °C. The methods share their entropies, whose error can be tenfold too, and isn't in the spread.", "200 °C": {"log10_of_the_rate_per_s": {"ωB97M-V": 1.8, "PBE0-D3(BJ)": 2.9, "r²SCAN-D4": 4.6, "ωB97M(2)": 0.7, "CCSD(T)": 0.7}, "spread_across_methods_in_powers_of_ten": 3.9, "in_ωB97M-V": {"set_by": "the products' parting", "ΔH_kJ_per_mol": 168, "log10_of_the_prefactor_of_exp(−ΔH/RT)_per_s": 20.4}}, "300 °C": {"log10_of_the_rate_per_s": {"ωB97M-V": 5.0, "PBE0-D3(BJ)": 5.9, "r²SCAN-D4": 7.3, "ωB97M(2)": 4.1, "CCSD(T)": 4.1}, "spread_across_methods_in_powers_of_ten": 3.2, "in_ωB97M-V": {"set_by": "the products' parting", "ΔH_kJ_per_mol": 167, "log10_of_the_prefactor_of_exp(−ΔH/RT)_per_s": 20.3}}, "400 °C": {"log10_of_the_rate_per_s": {"ωB97M-V": 7.3, "PBE0-D3(BJ)": 8.0, "r²SCAN-D4": 9.2, "ωB97M(2)": 6.5, "CCSD(T)": 6.5}, "spread_across_methods_in_powers_of_ten": 2.7, "in_ωB97M-V": {"set_by": "the products' parting", "ΔH_kJ_per_mol": 166, "log10_of_the_prefactor_of_exp(−ΔH/RT)_per_s": 20.1}}}, "species": [{"species": "Se(NEt2)2", "name": "bis(diethylamido)selenium", "formula": "C8H20N2Se", "spin": "singlet", "starts_relaxed": {"by the learned potential": 72, "by DFT, until clearly higher": 2}, "in_PBE0-D3(BJ)": {"bonds_to_the_centre": [{"ligand": "NEt2", "count": 1, "distances_Å": {"Se–N": 1.836}, "bond_order": 0.95, "relaxed_force_constant_N_per_m": 258, "ligand's_intrinsic_charge_e": -0.19}, {"ligand": "NEt2", "count": 1, "distances_Å": {"Se–N": 1.853}, "bond_order": 0.9, "relaxed_force_constant_N_per_m": 245, "ligand's_intrinsic_charge_e": -0.22}], "angles_degrees": {"N–Se–N": [103]}, "centre's_charge_e": {"intrinsic": 0.41, "Bader": 0.69}, "dipole_moment_D": 1.37, "highest_filled_level_eV": -6.14, "orbital_gap_eV": 5.91, "zero_point_energy_kJ_per_mol": 731.3, "entropy_at_298_K_J_per_mol_K": 510, "strongest_harmonic_infrared_bands_[cm⁻¹,km/mol]": [[1398, 58], [2982, 105], [3053, 65], [3130, 112], [3137, 56]], "atoms_Å": "Se 0.000 0.000 0.000; C -0.662 -2.073 2.408; C 0.764 -1.736 2.031; N 0.928 -0.372 1.541; C 2.319 0.064 1.549; C 2.462 1.570 1.511; H -1.328 -2.027 1.546; H -1.035 -1.373 3.157; H -0.708 -3.082 2.822; H 1.393 -1.819 2.923; H 1.156 -2.467 1.309; H 2.754 -0.309 2.482; H 2.890 -0.401 0.734; H 1.967 2.022 2.372; H 3.517 1.848 1.529; H 2.015 1.989 0.609; C 2.652 0.112 -2.059; C 1.367 -0.612 -2.387; N 0.723 -1.197 -1.217; C -0.138 -2.331 -1.523; C -1.364 -2.024 -2.368; H 2.468 0.940 -1.374; H 3.099 0.520 -2.968; H 3.369 -0.566 -1.594; H 0.698 0.061 -2.943; H 1.587 -1.445 -3.065; H 0.483 -3.078 -2.032; H -0.449 -2.778 -0.577; H -1.948 -2.930 -2.543; H -1.089 -1.612 -3.341; H -2.007 -1.301 -1.860"}}, {"species": "Se(NEt2)", "name": "(diethylamido)selenium", "formula": "C4H10NSe", "spin": "doublet", "⟨S²⟩_in_ωB97M-V": 0.755, "starts_relaxed": {"by the learned potential": 32, "by DFT, until clearly higher": 3}, "in_PBE0-D3(BJ)": {"bonds_to_the_centre": [{"ligand": "NEt2", "count": 1, "distances_Å": {"Se–N": 1.781}, "bond_order": 1.3, "relaxed_force_constant_N_per_m": 441, "ligand's_intrinsic_charge_e": 0.03}], "centre's_charge_e": {"intrinsic": -0.04, "Bader": 0.19}, "centre's_intrinsic_spin_population": 0.61, "dipole_moment_D": 2.91, "highest_filled_level_eV": -5.71, "orbital_gap_eV": 3.2, "zero_point_energy_kJ_per_mol": 365.3, "entropy_at_298_K_J_per_mol_K": 381, "strongest_harmonic_infrared_bands_[cm⁻¹,km/mol]": [[1220, 27], [3038, 58], [3051, 46], [3132, 56], [3140, 27]], "atoms_Å": "Se 0.000 0.000 0.000; C 2.652 0.194 -2.484; C 1.902 1.240 -1.677; N 1.567 0.773 -0.345; C 2.558 0.967 0.696; C 2.433 2.325 1.366; H 2.901 0.584 -3.473; H 3.581 -0.099 -1.992; H 2.033 -0.696 -2.607; H 2.506 2.149 -1.579; H 0.977 1.514 -2.183; H 3.552 0.855 0.248; H 2.438 0.172 1.431; H 2.546 3.136 0.644; H 1.454 2.419 1.837; H 3.201 2.443 2.132"}}, {"species": "NEt2", "name": "diethylaminyl radical", "formula": "C4H10N", "smiles": "CC[N]CC", "spin": "doublet", "⟨S²⟩_in_ωB97M-V": 0.754}], "run_times": ["search over shapes, conformers and spins, with the learned potential OrbMol-v2, 3 runs (15 to 31 atoms): 29 to 566 s each on 4 vCPUs (AMD EPYC, Intel Xeon).", "PBE0-D3(BJ) relaxations and vibrations, in the DFT code (31 atoms): 324 s on 16 vCPUs (AMD EPYC).", "single points in four functionals, with PBE0's charges and bond orders, in the DFT code (31 atoms): 154 s on 16 vCPUs (AMD EPYC).", "PBE0-D3(BJ) relaxations and vibrations, in the DFT code (16 atoms): 361 s on 8 vCPUs (AMD EPYC).", "single points in four functionals, with PBE0's charges and bond orders, in the DFT code (16 atoms): 127 s on 8 vCPUs (AMD EPYC).", "PBE0-D3(BJ) relaxations and vibrations, in the DFT code (15 atoms): 48 s on 4 vCPUs (AMD EPYC).", "single points in four functionals, with PBE0's charges and bond orders, in the DFT code (15 atoms): 64 s on 4 vCPUs (AMD EPYC).", "CCSD(T) in a triple-zeta basis, and MP2 in a quadruple-zeta one, in the DFT code (31 atoms): 55 s on one H200.", "CCSD(T) in a triple-zeta basis, and MP2 in a quadruple-zeta one, in the DFT code, 2 runs (15 to 16 atoms): 129 to 956 s each on 16 vCPUs (AMD EPYC).", "PBE0-D3(BJ) single points of the two unrelaxed fragments, in the DFT code (16 atoms): 15 s on 8 vCPUs (AMD EPYC)."]}